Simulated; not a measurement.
{"formula": "ScN", "space_group": "Fm-3m", "property": "an error bar on a formation energy", "method": {"name": "BEEF-vdW's ensemble, starting from the crystal as relaxed in r²SCAN", "program": "VASP 6.6.1", "settings": {"compare": "elements"}, "run_in": "BEEF-vdW", "as_run": ["Energies in BEEF-vdW, by VASP. Each spread is one standard deviation over its ensemble of functionals, with the structures and densities held.", "The crystal was relaxed again in BEEF-vdW, without spin, as its ground state had no moments, and its volume grew by 1.2%."], "by_quantity": ["formation energy: BEEF-vdW, with its ensemble's spread"], "in_general": "The crystal, its elements and competing phases are relaxed in BEEF-vdW, a trained functional with an ensemble of variants (Wellendorff et al., 2012). Of our 124 nonmagnetic compounds, 65% had a measured enthalpy within one spread. BEEF-vdW's formation enthalpies were 0.18 eV per atom too shallow for insulators, 0.12 for carbides, nitrides and borides, and about right for intermetallics. The spread misses errors that all variants share, as in NiO. VASP gives the energies, their parts, forces and stresses, and ASE makes the ensemble's members from the parts. Our own scripts step the structures to their minima, take differences between phases, and work out the members' spread and shares."}, "notes": ["Energies in BEEF-vdW, by VASP. Each spread is one standard deviation over its ensemble of functionals, with the structures and densities held.", "It wasn't set against any competing phase."], "values": {"formation_energy_in_BEEF-vdW_in_eV_per_atom": -1.885, "spread_of_the_formation_energy_over_BEEF-vdW's_ensemble_in_eV_per_atom": 0.26}, "structure": {"cell": {"a": 4.498}, "sites": [["Sc", "4a", 0, 0, 0], ["N", "4b", 0.5, 0.5, 0.5]], "relaxed_in": "r²SCAN", "starting_structure": "a measured one from the Crystallography Open Database"}, "notes_on_the_results": {"notes": ["The crystal was relaxed again in BEEF-vdW, without spin, as its ground state had no moments, and its volume grew by 1.2%.", "Formation energy: −1.885 eV per atom, with a spread of 0.260, from hcp Sc (space group P6_3/mmc, ferromagnetic in BEEF-vdW, unlike the real metal) and N₂ molecules."], "on_the_method": {"uncertainty_of_the_calculation": {"formation energy": "0.26 eV per atom"}}}, "run_times": {"this_calculation": ["VASP, BEEF-vdW single point (2 atoms, 6×6×6 k-mesh, light settings): 10 s on 16 vCPUs (AMD EPYC).", "The learned potential PET-OMat, finite-difference Hessian to precondition DFT's relaxation, 2 runs (2 atoms): 7 to 8 s each on 4 vCPUs (Intel Xeon).", "VASP, BEEF-vdW relaxation, 2 runs (2 atoms, 3 steps): 40 s (2,000 k-points) and 58 s (17×17×17 k-mesh) on 16 vCPUs (AMD EPYC).", "VASP, BEEF-vdW single point with its error ensemble, 3 runs (2 atoms): from 30 s (17×17×17 k-mesh) to 3.0 min (1 k-point) on 16 vCPUs, summing to 5.1 min.", "Together these used 1.9 vCPU-hours."]}}